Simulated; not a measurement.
{"fragment": "CHNH2", "formula": "CH3N", "face": "CoSi(100)", "about": "Part of a network of reactions for the thermal atomic layer deposition of CoSi on itself. The slab was cut from the crystal at rev-vdW-DF2's lattice (a = 4.419 Å), and is 7.5 Å thick, with its lowest 50% of atoms held and Co and Si outermost. In rev-vdW-DF2 it had the lowest surface energy, by only 1 to 3%, of 29 endings of 6 low-index faces that aren't polar, each in its smallest cell, at chemical potentials midway between those of the film's equilibria with its two neighbouring solids. In rev-vdW-DF2's tests of this slab with Cl, CO and an adatom, a finer k-mesh than the energies' moved an energy of adsorption by up to 0.008 eV (0.5%), a wider cell (where the site was the same) by 0.005 eV (0.3%), and more held layers by 0.01 eV (0.7%), where the percentages are of those energies' mean size. The clean slab has no moment in rev-vdW-DF2, but r²SCAN+rVV10 has a magnetic state that is 20 meV an atom lower, which isn't used.", "method": "Plane-wave PAW DFT. rev-vdW-DF2 made the structures and vibrations, from starts that learned potentials proposed, and r²SCAN+rVV10, optB88-vdW and RPBE are single points on those structures. optB88-vdW is close kin to rev-vdW-DF2, so their agreement shows little, and RPBE has no dispersion, so it binds large fragments too weakly. A star marks what is adsorbed. Each fragment is alone in its cell on a clean face, where a film that grows is crowded and rough. Energies are electronic, with no zero-point energy unless they say so. The slab is Co48Si48, with its lowest 48 atoms held, in a cell of 1.17 nm² by 25 Å, with a dipole correction. Its k-mesh is 2×2 shifted for structures and 3×3 for energies, which are extrapolated from a Gaussian smearing of 0.2 eV. Each energy had a search for lower electronic states. rev-vdW-DF2's also tested for a magnet, and the other methods have spin only where it found one. Free molecules and solids were relaxed in rev-vdW-DF2 too, in cells and meshes of their own, and each method has one cutoff for them and the slab. Atoms count as bonded within 1.22 times the sum of their covalent radii plus 0.1 Å, and hollows of different stacking aren't told apart. Wavenumbers are with the slab held still, so by the reduced mass the stretch of a bond to one of its atoms is too low, by up to about half where that atom is much the lighter.", "search": "The learned potential PET-MAD relaxed 40 starts, which were made by docking it at random sites. It then tried 16 changes to the lowest. Another learned potential relaxed 96 more starts. DFT relaxed 5 of the proposed structures.", "known_errors": ["Against 9 binding energies of H, O and small molecules on Ru, Rh and Ir, derived from measurements, the mean absolute error was 0.33 eV (29% of the mean size) in rev-vdW-DF2, 0.49 (43%) in r²SCAN+rVV10, 0.33 (29%) in optB88-vdW and 0.29 (25%) in RPBE. In rev-vdW-DF2, all of them were too strong. RPBE's error is mostly that of NH₃ and two alkanes, which it binds too weakly or not at all. In rev-vdW-DF2, 7 differences between them of over 0.2 eV (0.61 on average) were 25% off, and 100% had the right sign. So rev-vdW-DF2 missed our pass mark (0.2 eV and 25%, with differences under 50% off and 85% right in sign). Trends between faces are barely tested. No measured case had a halogen, a precursor or a large ligand, or was on Mo or a compound.", "A random 75 early fragments were searched again, about three times as hard and from another seed. In rev-vdW-DF2 that found a state over 0.1 eV lower (3% of a mean formation energy) in 6 of them, by at most 0.8 eV. The larger ones among them had had about 50 to 65 starts on PET-MAD, where later ones have 112."], "formation_energy_eV": {"reaction": "CH4(g) + NH3(g) → CHNH2* + 2 H2(g)", "rev-vdW-DF2": 0.71, "r²SCAN+rVV10": 0.71, "optB88-vdW": 0.75, "RPBE": 1.5, "range": "0.79 eV, 86% of their mean size (0.04 eV without RPBE)", "signs": "agree"}, "in_rev-vdW-DF2": {"bonded": "C to 1 Co and 1 Si; N to 1 Co", "bonds_to_the_slab_Å": {"C1–Si(s)": [1.88], "C1–Co(s)": [1.99], "N3–Co(s)": [2.02]}, "own_bonds_Å": {"C1–H2": 1.09, "C1–N3": 1.41, "N3–H4": 1.03, "N3–H5": 1.02}, "bader_charge_e": -0.62, "bader_charges_e": {"C1": -0.41, "H2": 0.05, "N3": -1.07, "H4": 0.4, "H5": 0.4}, "work_function_eV": {"clean": 4.79, "with_it": 4.09}, "d_band_centre_of_the_bonded_atoms_when_clean_eV": -1.05, "largest_move_of_a_slab_atom_Å": 0.15, "wavenumbers_cm-1": "143 237 334 431 557 658 764 802 1020 1139 1278 1553 3026 3310 3454", "poses_and_their_eV_above_it_on_the_structures_mesh": [["C to 1 Co and 1 Si; N to 1 Co", 0.0], ["C to 1 Co and 1 Si; N to 1 Co", 0.02], ["C to 1 Co", 0.25]], "structure_Å": "C1 0.00 0.00 1.48; H2 -0.88 -0.37 2.01; N3 0.50 1.22 1.95; H4 1.52 1.37 1.92; H5 0.04 1.67 2.74; Si(s) 0.89 -0.89 0.08; Co(s) -0.21 1.39 0.06"}, "run_times": ["a search for a fragment's poses with the learned potential PET-MAD (101 atoms): 309 s on 16 vCPUs (AMD EPYC).", "relaxations with a learned potential, and not DFT (101 atoms): 10 s on one shared H100.", "rev-vdW-DF2 relaxation of a slab, 6 runs (96 to 101 atoms): 26 to 463 s each on 16 vCPUs (AMD EPYC).", "rev-vdW-DF2 single point on a slab, with a search for lower electronic states, 3 runs (96 to 101 atoms): 18 to 572 s each on 16 vCPUs (AMD EPYC).", "r²SCAN+rVV10 single point on a slab, with a search for lower electronic states, 2 runs (96 to 101 atoms): 173 to 220 s each on 16 vCPUs (AMD EPYC).", "optB88-vdW single point on a slab, with a search for lower electronic states, 2 runs (96 to 101 atoms): 42 to 74 s each on 16 vCPUs (AMD EPYC).", "RPBE single point on a slab, with a search for lower electronic states, 2 runs (96 to 101 atoms): 36 to 79 s each on 16 vCPUs (AMD EPYC).", "rev-vdW-DF2 force constants of an adsorbate by finite differences in the DFT code (101 atoms): 690 s on 16 vCPUs (AMD EPYC)."]}